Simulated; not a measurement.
{"formula": "Ni2Pd8Cu", "space_group": "C2/m", "property": "Bader charges", "method": {"name": "r²SCAN, with Bader's analysis of the density", "program": "our DFT code", "known_error": "In our tests on over 100 crystals, our DFT code's and VASP's mean charges of an element differed by 0.01 e in the median, and by about 0.3 e at most, in perchlorates, where our DFT code's match a calculation with all the electrons."}, "notes": ["A Bader charge is not an oxidation state: in a salt it's usually smaller, and in an alloy it also counts how the atoms share the space.", "Our own script averages the atoms' charges, and gives any maximum of the density on a bond between two like atoms of a non-metal or metalloid to those atoms.", "Electrons between the atoms, as in an electride, count as an atom's unless the density has a maximum there.", "The remaining notes are on the crystal's structure and ground state.", "r²SCAN can give a metal moments that are too large, or that the real one lacks, and can choose the wrong order."], "structure": {"cell": {"a": 13.719, "b": 3.865, "c": 6.075, "beta": 106.4}, "sites": [["Ni", "4i", 0.2729, 0, 0.3611], ["Pd", "4i", 0.0968, 0, 0.4594], ["Pd", "4i", 0.181, 0, 0.9197], ["Pd", "4i", 0.3575, 0, 0.8016], ["Pd", "4i", 0.4543, 0, 0.2674], ["Cu", "2a", 0, 0, 0]], "relaxed_in": "r²SCAN", "starting_structure": "a calculated one from the Alexandria database"}, "values": {"mean_charges_e": {"Ni": 0.39, "Pd": -0.13, "Cu": 0.28}, "mean_basin_volumes_Å3": {"Ni": 10.9, "Pd": 15.2, "Cu": 11.3}}, "ground_state": {"method": "r²SCAN", "program": "our DFT code", "energy_above_hull_meV_per_atom": 20, "magnetic_order": "ferromagnetic"}, "run_times": {"this_property": ["Our DFT code, r²SCAN single point with Bader charges (11 atoms, 640 k-points, spin-polarised): 1.9 min on 16 vCPUs (AMD EPYC)."]}}